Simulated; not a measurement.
{"property": "migration barrier of a dopant or an impurity", "host": "BN", "host_structure": "hexagonal", "guest": "He", "defect": "interstitial He", "charge": 0, "unpaired_electrons": 0, "choice_of_charge": "Only this charge was tried. It needn't be the stable one at a given Fermi level.", "definition": "The highest point of the lowest path that was found on which the guest can travel without end in at least one direction, counted from the defect's lowest form (a form is a relaxed local minimum), at a fixed charge and spin. As for diffusion in equilibrium, the path needn't pass through that form, though a guest that starts there has to get out of it first. The guest may take a host atom's site while that atom stays beside it (within 3.3 Å for the lowest form, unless the path has a lower one, and about 4.7 Å on the way, or 0.3 Å more in the larger cell). It leaves out the energy to form the defect, and any trapping at others.", "method": "Plane-wave PAW DFT in our DFT code, on the host's measured lattice (Wyckoff, Crystal Structures, volume 1, 1963), with the supercell fixed and all atoms free, but for one far atom in each layer, whose two coordinates along the layer were fixed to keep the layers in register. Forms were relaxed from many starts and joined by climbing-image elastic bands, in r²SCAN at 420 eV, in 128 sites with one mean-value k-point. The search then went on from its low forms and hops in 432 sites with the Γ point. In all it took 43 relaxations and 22 bands in r²SCAN. r²SCAN's barrier is from single points on the deciding structures, at 520 eV with one mean-value k-point. HSE06's adds to each of those the change from r²SCAN to HSE06 in the 128-site cell, where both relaxed the forms and the bands. HSE06 had no search of its own. The barrier has no spin polarisation. Single points at 420 eV, with the searches' k-points, then tested the lowest form and the highest saddle against r²SCAN's triplet and, if that lay under 2.5 eV above, against a start with opposite spins. Warnings about magnetism can come from those. There is no zero-point, thermal, spin–orbit or added dispersion term.", "known_errors": "Against measured barriers of interstitials, r²SCAN missed 13 in covalent semiconductors, mostly silicon, by 0.11 eV on average (at worst 0.75 too low); 5 of H, Li and He in TiO₂, SnO₂ and In₂O₃ by 0.42 eV on average (at worst 1.15 too low); and 10 loosely measured ones, most in nitrides, by 0.43 eV on average (at worst 1.15 too low). HSE06 did about as well. None was of a halogen or in HfO₂, ZrO₂ or Al₂O₃, and a measured barrier can include trapping or be along a harder direction. The search can miss a lower form or path. A second one, with other random starts and twice the effort, moved 3 of 97 barriers by over 0.1 eV. VASP, on the same structures, came within 0.02 eV of 18 r²SCAN barriers of closed-shell defects in hosts with a gap, on average, and 0.11 at worst.", "migration_barrier_eV": {"r2SCAN": 0.26, "HSE06": 0.27}, "r2SCAN_barrier_is_for_travel": "within the (0 0 1) plane", "directions": {"about": "These are r²SCAN's as relaxed, and those by extent count from form A. Directions and planes are in the conventional cell, and stand for their equivalents, which together may span more dimensions than one path does. All but the lowest had a lighter search, and so are upper bounds.", "r2SCAN_barriers_by_extent_of_travel_eV": {"within the (0 0 1) plane": 0.26}}, "path": {"about": "Structures and energies here are r²SCAN's as relaxed, before the final single points, and energies count from form A. A letter stands for all of a form's copies by symmetry, and a hop may be taken either way. Up to five of the lowest forms are listed, with those on the path. Other atoms than those named may lie well off their sites.", "forms": {"A": {"r2SCAN_energy_eV": 0.0, "is": "He between the sites. Nearest to the guest are 6 B at 2.39 Å and at least 6 N at 2.40 Å."}}, "hops": [{"hop": 1, "between": ["A", "A"], "largest_moves": "He by 2.5 Å", "r2SCAN_energies_along_it_eV": [0.0, 0.12, 0.26, 0.19, 0.05, 0.0], "is_the_highest": true}], "a_sequence_of_hops_that_repeats": [1], "at_the_highest_saddle": "Nearest to the guest are 2 B at 2.14 Å and 2 N at 2.23 Å."}, "r2SCAN_as_relaxed_by_sites_in_the_supercell_eV": {"128": 0.28, "432": 0.26, "128, for the larger cell's form and saddle": 0.28}, "structures": {"about": "The cells are the host's measured ones. The atoms are those within 4.5 Å of the guest, in Å from it, as r²SCAN relaxed them. The saddle needn't lie beside the lowest form.", "space_group": "P6_3/mmc (194)", "conventional_cell_ang": [[2.504, 0.0, 0.0], [-1.252, 2.169, 0.0], [0.0, 0.0, 6.661]], "supercell_ang": [[15.024, 0.0, 0.0], [-7.512, 13.011, 0.0], [0.0, 0.0, 19.983]], "lowest_form": ["He 0.00 0.00 0.00", "B -1.25 -0.72 -1.90", "B 0.00 1.45 -1.90", "B 1.26 -0.72 -1.90", "B -1.25 0.72 1.90", "B 0.00 -1.45 1.90", "B 1.26 0.72 1.90", "N -1.25 0.72 -1.92", "N 0.00 -1.45 -1.91", "N 1.26 0.72 -1.92", "N -1.25 -0.72 1.92", "N 0.00 1.45 1.92", "N 1.26 -0.72 1.92", "N -2.50 -1.45 -1.80", "N 0.00 2.89 -1.80", "N -2.50 1.45 1.80", "N 0.00 -2.89 1.80", "N 2.50 -1.45 -1.80", "N 2.50 1.45 1.80", "B -2.50 1.45 -1.80", "B -2.50 -1.45 1.80", "B 0.00 -2.89 -1.80", "B 2.50 1.45 -1.80", "B 0.00 2.89 1.80", "B 2.50 -1.45 1.80", "N -3.75 0.72 -1.75", "B -3.75 -0.72 -1.74", "N -2.50 2.89 -1.74", "B -3.75 0.72 1.75", "B -1.25 3.61 -1.74", "N -3.75 -0.72 1.75", "B -2.50 -2.89 -1.74", "B -2.50 2.89 1.75", "N -2.50 -2.89 1.75", "N -1.25 -3.61 -1.74", "B 1.25 3.61 -1.74", "N -1.25 3.61 1.75", "B -1.25 -3.61 1.75", "N 2.50 2.89 -1.74", "N 1.25 -3.61 -1.74", "N 1.25 3.61 1.75", "B 2.50 -2.89 -1.74", "N 3.76 0.72 -1.74", "B 1.25 -3.61 1.75", "N 2.50 -2.89 1.75", "B 2.50 2.89 1.75", "N 3.76 -0.72 1.75", "B 3.76 -0.72 -1.74", "B 3.76 0.72 1.75"], "highest_saddle": ["He 0.00 0.00 0.00", "B -0.62 0.36 -2.02", "B 0.62 -0.36 2.02", "N -0.63 0.37 2.10", "N 0.64 -0.37 -2.10", "N -1.87 -0.36 -1.91", "N -0.62 1.80 -1.91", "N 0.62 -1.80 1.91", "N 1.87 0.36 1.91", "B -1.88 -0.36 1.94", "B -0.63 1.81 1.94", "B 0.64 -1.81 -1.94", "B 1.88 0.35 -1.94", "B -1.87 -1.81 -1.84", "B 0.63 2.53 -1.84", "B -0.63 -2.53 1.84", "B 1.87 1.81 1.84", "N -1.88 -1.80 1.85", "N -0.62 -2.53 -1.85", "N 0.62 2.53 1.85", "N 1.88 1.80 -1.85", "B -3.12 0.36 -1.80", "B -1.87 2.52 -1.80", "B 1.87 -2.53 1.80", "B 3.12 -0.36 1.80", "N -3.13 0.36 1.83", "N -1.88 2.53 1.83", "N 1.88 -2.53 -1.83", "N 3.13 -0.36 -1.83", "N -3.12 1.80 -1.77", "N 3.13 -1.80 1.77", "B -3.13 1.81 1.80", "B 3.14 -1.81 -1.80", "N -3.12 -2.53 -1.74", "N 0.63 3.97 -1.74", "N -0.63 -3.97 1.74", "N 3.13 2.53 1.74", "B -3.13 -2.53 1.75", "B 0.62 3.97 1.75", "B -0.62 -3.97 -1.75", "B 3.13 2.52 -1.75"]}, "warnings_in_any_run_including_those_set_aside": {"cutoff_below_recommended": "The cutoff of 420 eV is below the recommended 700 eV.", "barrier_in_doubt": "The path is highest at an end point, so it has no barrier, to the accuracy of force_tolerance.", "neb_end_point": "The last end point is at least 0.296 eV higher than another geometry on the same side of the energy maximum, so the barrier from this end point is underestimated.", "lost_moment": "An atom or the cell lost its initial magnetic moment."}, "run_times": ["a first look at one charge, with several r²SCAN relaxations side by side, in our DFT code (129 atoms): 109 s on 16 vCPUs (AMD EPYC).", "a stretch of the search, which is many r²SCAN relaxations and elastic bands, in our DFT code, 2 runs (129 to 433 atoms): 1,653 to 1,738 s each on 16 vCPUs (AMD EPYC).", "r²SCAN single point, in our DFT code, 2 runs (129 atoms): 19 s each on 16 vCPUs (AMD EPYC).", "r²SCAN single point, at the higher cutoff and on the finer mesh, in our DFT code, 2 runs (433 atoms): 85 to 93 s each on 16 vCPUs (AMD EPYC).", "relaxations in r²SCAN and then in HSE06, in our DFT code (129 atoms): 125 s on 16 vCPUs (AMD EPYC).", "elastic bands in r²SCAN and then in HSE06, with their ends' relaxations, in our DFT code (129 atoms): 381 s on 16 vCPUs (AMD EPYC).", "HSE06 single point, in our DFT code (129 atoms): 141 s on 16 vCPUs (AMD EPYC).", "r²SCAN single points that test a closed shell against spin-polarised states, in our DFT code, 3 runs (129 to 433 atoms): 46 to 322 s each on 16 vCPUs (AMD EPYC)."]}